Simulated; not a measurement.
{"formula": "Lu2WO6", "space_group": "P2_12_12_1", "property": "point defect", "of": {"defect": "Cl on O's site", "site": ["O", "4a", 0.1778, 0.6381, 0.8182]}, "method": {"name": "r²SCAN supercell at one k-point, searched from several starting structures in PBEsol, relaxed in VASP, given its energies by single points in our DFT code, corrected for its size, and set against HSE06's band edges", "program": "VASP 6.6.1 for the supercells' structures, with our DFT code for their energies, our DFT code for the band edges and the permittivity, our DFT code for the search for higher spins, and pydefect 0.10.1 for the correction", "known_error": "Twenty donors' levels were 0.15 eV from measured ones on average, but the seven deeper than 0.1 eV were 0.4 off and the worst 1.4; formation energies were 0.5 eV off for Schottky and Frenkel pairs, nearly all in halides, and a like calculation of neutral oxygen vacancies was 0.8 eV off. All those tests but the oxygen vacancies' had VASP's energies for the supercells, and not our DFT code's. For those energies the cells weren't relaxed again in our DFT code, which would usually change the energies only slightly. A capture's relaxation and emission peak are more sensitive to that."}, "notes": ["Only the nearest neighbours are listed, so longer bonds may be left out. In such a compound of W, HSE06's gap may be too wide as well as too narrow, and the levels' depths err with it. The edges' error also passes into the formation energies of charged states, and of those with a shallow or localised carrier.", "The remaining notes are on the crystal's structure and ground state.", "In a wide-gap oxide of Ti, V, Nb, Ta, Mo or W, the gap in r²SCAN is typically 0 to 15% below the measured edge of absorption, by our tests.", "With spin–orbit coupling a gap in r²SCAN is usually too narrow, so it needn't be nearer the real one than the gap without."], "caution": "Some of these results are doubtful; see the notes after them.", "values": {"host_band_gap_eV": 4.97, "stable_charges": [1, 0], "further_charges_may_be_stable": true, "transition_levels": [{"charges": "+1/0", "above_valence_band_eV": 4.01, "below_conduction_band_eV": 0.95}], "formation_energy_with_fermi_level_at_valence_band_top_eV": {"+1": -2.3, "0": 1.72}, "formation_energy_with_fermi_level_in_mid_gap_eV": 0.18, "growth_for_these_energies": {"favours_the_defect": "most", "chemical_potentials_from_elements_at_0_K_eV": {"Cl": -1.78, "O": -3.13}, "in_equilibrium_with": ["solid WO₂ from the Materials Project", "solid LuOCl (structure by analogy)"]}, "unpaired_electrons": {"+1": 0, "0": 1}, "capture_of_a_carrier": {"charge_before": 0, "captures": "hole", "zero_phonon_line_eV": 4.01, "relaxation_energy_eV": 0.97, "mean_phonon_energy_meV": 75, "huang_rhys_factor": null, "classical_barrier_to_nonradiative_capture_eV": null, "emission_peak_if_radiative_eV": 3.05, "emission_width_at_300_K_eV": 0.67}}, "structure": {"cell": {"a": 5.135, "b": 8.94, "c": 9.753}, "sites": [["Lu", "4a", 0.0147, 0.1038, 0.4674], ["Lu", "4a", 0.04, 0.2194, 0.8736], ["W", "4a", 0.0376, 0.4948, 0.3448], ["O", "4a", 0.09, 0.8421, 0.032], ["O", "4a", 0.1778, 0.6381, 0.8182], ["O", "4a", 0.1776, 0.9543, 0.302], ["O", "4a", 0.1975, 0.6412, 0.2345], ["O", "4a", 0.2345, 0.1155, 0.0699], ["O", "4a", 0.2468, 0.5896, 0.4955]], "relaxed_in": "r²SCAN", "starting_structure": "a calculated one from the Alexandria database"}, "ground_state": {"method": "r²SCAN", "program": "our DFT code", "energy_above_hull_meV_per_atom": 25, "magnetic_order": "none"}, "notes_on_the_results": {"notes": ["Charges from +1 to −1 were calculated, in a supercell of 72 atoms whose images lie 10.3 Å apart. There, at one mean-value k-point, away from Γ, VASP relaxed twelve defect structures with PBEsol, and then, with r²SCAN, the best at each charge that the defect held. A relaxation stops, often at its first step in the second functional, once it is predicted to gain under 4 meV more in the first or 8 meV in the second, and that gain is counted. One that runs out of steps may have up to 50 meV left. The size correction (after Kumagai and Oba) uses a static permittivity of 17.1 to 19.3 by axis. Of three sites it is on the one that is lowest at a charge of +1, by 0.55 and 0.99 eV in PBEsol. Its other charges were started only there, and on another site its levels may differ. Of the six sites that O has, only three were calculated.", "Aligned by the mean electrostatic potential, HSE06's valence-band top lies 0.78 eV below r²SCAN's, and its conduction-band bottom 0.45 eV above r²SCAN's, whose gap is 3.73 eV with the supercell's settings. These values leave out spin–orbit coupling, which narrows the ground state's gap by 0.15 eV. Unless it is said below, a deep level stays put while those edges move, so its depth changes by that edge's shift.", "The formation energies and levels are from single points in our DFT code with r²SCAN, at the same k-point, on the structures that VASP relaxed: the perfect cell's and the defect's at charges of +1, 0 and −1. The elements' energies are our DFT code's too, as the chemical potentials are. The structures, the spins, the orbitals that decide which states count and the relaxation that follows a capture are VASP's. So are r²SCAN's own gap and band edges above, and the energy by which the perfect crystal traps a carrier, which therefore compares only roughly with the energies here.", "At a charge of +1, it has 1 W at 2.49 Å, 3 Lu at 2.53 to 2.90 Å and 6 O at 2.71 to 3.04 Å, where O had 1 W at 1.90 Å, 2 Lu at 2.30 to 2.33 Å and 6 O at 2.58 to 3.20 Å, and lies 0.4 Å off the site. At a charge of 0, with one unpaired electron and 77% of the atoms' spin on one W, it has 1 W at 2.47 Å, 3 Lu at 2.50 to 2.89 Å and 5 O at 2.72 to 3.01 Å, where O had 1 W at 1.90 Å, 2 Lu at 2.30 to 2.33 Å and 4 O at 2.58 to 3.20 Å, and lies 0.5 Å off the site.", "Where a closed shell's last filled and first empty orbitals lay close in energy and were at least partly localised, our DFT code relaxed it in r²SCAN both without spin and as a triplet. For the charge of −1, where they lay 0.04 eV apart, the triplet was then relaxed in VASP too, and there it lies 0.91 eV lower than the closed shell once the spread carriers have moved with the band edges (0.45 eV lower before), and so takes its place. No state with opposed spins and no net moment was sought.", "At a charge of 0 the defect can capture a hole from the valence-band top, which frees 4.01 eV. The atoms then move, by 2.9 amu^½ Å in mass-weighted distance, and give 0.97 eV to phonons, so the emission peaks at 3.05 eV. Of that relaxation, 0.32 eV is the correction for the cell's size, mostly for the ions' polarisation beyond it. The motion and its forces are only those within the cell. By the forces that set off that motion, the phonons' mean energy is 75 meV. That makes the band 0.63 eV wide at half its height in the cold, and 0.67 eV at 300 K. The classical barrier to capture and the Huang–Rhys factor are too sensitive to the small forces that were left on the initial structure to be given. Any error in HSE06's gap passes into these energies. Stiff modes rule the phonons' mean energy, so a Huang–Rhys factor made from it would be a lower bound. The hole is taken from its band's edge, though by this method it first traps itself in this crystal, by 0.93 eV, which would lower the zero-phonon line by as much. In our tests in GaN, this method's emission peaks were 0.15 to 0.9 eV too low.", "At a charge of −1 the extra electrons spread widely from each of the search's usual starting structures that settled in PBEsol, whose conduction band lies too low. So four distorted starting structures were relaxed again at a k-point where that band lies 0.05 eV higher. None gave a settled structure with those electrons localised in the gap. The triplet at that charge comes from a separate test. A DX centre isn't ruled out.", "These further numbers aren't settled. A state at a charge of −1 isn't counted, since a carrier is too loosely held for this method to be trusted on its energy. If it is counted, then by r²SCAN's own states, at +1, 0 and −1, (0/−1) lies 0.14 eV below the conduction-band bottom. A carrier in a wide orbital is counted from its band edge there, and moves with it from r²SCAN to HSE06. The energy of so spread an electron depends on the cell. At its one k-point, the perfect crystal's lowest empty level lies 0.00 eV above the conduction-band bottom.", "Cl₂ and O₂ are taken as no richer than at 1000 K and 1 bar, and all else is at 0 K. With the Fermi level less than 2.30 eV above the valence-band top its energy is below zero, so it would form until it had pushed the Fermi level back. The supercell's shape and volume were held, and the strain around this Cl reaches its images, so the formation energies may be too high or too low.", "The remaining notes are on the crystal's structure and ground state.", "The crystal lies 25 meV per atom above another structure of this formula, a measured one (COD 7712111) in space group P2/c.", "The ground state's band edges weren't searched for again with spin–orbit coupling, so its gap with that may be too wide."]}, "run_times": {"this_property": ["Our DFT code, r²SCAN single point (36 atoms, 24 k-points): 34 s on 4 vCPUs (AMD EPYC).", "Our DFT code, HSE06 single point with band energies (36 atoms, 18 k-points, bands at 3 k-points): 5.7 min on 16 vCPUs (AMD EPYC).", "Our DFT code, r²SCAN single point with band energies (36 atoms, 54 k-points, bands at 4 k-points): 16 s on 16 vCPUs (AMD EPYC).", "Our DFT code, r²SCAN DFPT Γ-point phonons, permittivity and Born charges with their ground state (36 atoms, 24 k-points, further k-points of its own for the field's response): 3.0 min on 16 vCPUs (AMD EPYC).", "pydefect, finite-size charge corrections, 16 runs: 2 to 4 s each on 4 vCPUs (AMD EPYC), summing to 39 s.", "Our DFT code, r²SCAN relaxation of a supercell's atoms, to compare its spins, 2 runs (72 atoms, 1 k-point): 2.4 min (6 steps) and 7.2 min (spin-polarised, 8 steps) on 4 vCPUs (Intel Xeon).", "Our DFT code, r²SCAN single point, 4 runs (72 atoms, 1 k-point): from 16 s to 82 s (spin-polarised, charged cell) on 4 vCPUs (Intel Xeon), summing to 3.2 min.", "Its runs, timed or not, include those on the perfect crystal, and any on an element, but not those behind its hull of competing phases."]}}